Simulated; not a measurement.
{"formula": "RbF", "space_group": "Fm-3m", "property": "relaxed structure and ground state", "method": {"name": "revPBE+D3", "program": "dft", "in_general": "The crystal is relaxed with density functional theory in a plane-wave PAW code, using revPBE+D3, with spin. That is revPBE, a GGA functional, with the D3(BJ) correction for dispersion forces. DFT starts from a learned potential's guess (PET-MAD or PET-OMat) where that lies near the starting structure, and from the starting structure too where the guess goes far. A few collinear magnetic orders are tried wherever a moment survives, and the relaxation keeps the starting symmetry unless such an order lowers it. All this is at 0 K, for perfectly ordered crystals, without zero-point energy, spin–orbit coupling or a Hubbard U."}, "values": {"volume_Å3_per_atom": 23.78, "density_g_per_cm3": 3.65, "formation_energy_eV_per_atom": -2.716, "band_gap_eV": 5.79, "least_direct_gap_eV": 5.83, "magnetic_order": "none"}, "structure": {"cell": {"a": 5.751}, "sites": [["Rb", "4a", 0, 0, 0], ["F", "4b", 0.5, 0.5, 0.5]], "relaxed_in": "revPBE+D3", "starting_structure": "a measured one from the Crystallography Open Database", "before_relaxation": {"space_group": "Fm-3m", "cell": {"a": 5.64}, "sites": [["Rb", "4a", 0, 0, 0], ["F", "4b", 0.5, 0.5, 0.5]]}}, "measured": ["Measured at an unlisted temperature: a = 5.640 Å (Wyckoff, Crystal Structures, volume 1, 1963; COD 9008708). The relaxed volume is 6.0% larger."], "notes_on_the_results": {"notes": ["Relaxed RbF: space group Fm-3m, 2 atoms in the primitive cell, 23.78 Å³ per atom, 3.65 g/cm³", "Neighbours: Rb has 6 F at 2.88 Å [RbF₆ octahedron]. F has 6 Rb at 2.88 Å.", "Formation energy: −2.716 eV per atom, from bcc Rb (space group Im-3m) and F₂ molecules.", "Magnetism: no moments survive from a start with parallel spins.", "Band gap (revPBE+D3): 5.79 eV, indirect, from X to Γ. The least direct gap is 5.83 eV, at Γ."]}, "run_times": {"this_calculation": ["revPBE+D3 single point, 2 runs (2 atoms): 1 s (6×6×6 k-mesh, spin-polarised) and 1 s (9×9×9 k-mesh) on 4 vCPUs (Intel Xeon).", "revPBE+D3 relaxation (2 atoms, 6×6×6 k-mesh, 5 steps): 2 s on 4 vCPUs (Intel Xeon).", "revPBE+D3 single point with band energies, 2 runs (2 atoms, 6×6×6 k-mesh): 1 s (bands at 52 k-points) and 1 s (bands at 5 k-points) on 4 vCPUs (Intel Xeon).", "s-dftd3, D3 dispersion energies at several volumes (2 atoms): 1 s on 4 vCPUs (AMD EPYC).", "Together these used 28 vCPU-seconds."]}}